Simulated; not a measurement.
{"property": "core-level binding energies and their shifts (XPS)", "surface": "bare Ru(0001)", "species": "benzaldehyde (benzaldehyde), adsorbed whole. 7 of its C are each bonded to 1 Ru of the surface; its O is bonded to 2 Ru of the surface.", "structure_from": "r²SCAN+rVV10 in our DFT code relaxed it, after a search with a learned potential. It's the lowest structure found in which the adsorbate stays whole, and its reactions, which may lead lower, weren't searched for. In that functional it lies at -3.84 eV from the clean slab and the free adsorbate.", "series": ["Core levels after adsorption of aldehydes and ketones on bare Ru(0001), changing the groups on the carbonyl", "Core levels after adsorption of substituted benzenes on bare Ru(0001), changing the substituent", "Core levels after adsorption of benzaldehyde on the close-packed faces of bare metals, changing the metal", "Core levels after adsorption of benzaldehyde on the metals, nitrides and oxides that meet in selective deposition, changing the surface", "Core levels after adsorption of benzaldehyde on Ru(0001), changing how the surface is ended"], "slab": "The slab was cut from the bulk crystal, with 4 atomic layers. The lowest 2 are held at the bulk's places. Here its cell has 64 Ru, O, 7 C and 6 H in all, on 1.01 nm², which makes 0.99 of the added species per nm².", "definition": "A binding energy is the energy that takes one electron out of that atom's core shell, with the other electrons relaxed and the nuclei held, as in the main line of an X-ray photoelectron spectrum (XPS). It counts from the Fermi level. For a shift from a gas, the clean face's work function is added. A shift is this line less the other, so that a positive one is a higher binding energy. Its initial-state part is the change in the depth of the shell's Kohn–Sham level without a hole, and its final-state part is the rest, which is negative where the hole is better screened. Satellites, multiplets and vibrations are left out.", "method": "Plane-wave PAW DFT in VASP 6.6.1, in r²SCAN, RPBE and PBEsol, all on that one structure, with a cutoff of 450 eV, real-space projectors, Gaussian smearing of 0.15 eV, a shifted 3×3 mesh, and the Coulomb kernel cut off across the vacuum. The PAW files are Ru, O, C and H. Each energy is the difference of two self-consistent total energies, with and without the hole (ΔSCF). The hole is spherical and has no spin, and the rest of the core is frozen. The runs have no spin. The electron goes to the Fermi level. Our own classical correction, for a charge and its mirror image with the calculated dipole, takes out the repulsion of the hole's periodic images. Charges are Bader's, from critic2, and count the hole's own. They're only a rough guide to a shift, since a hole makes its atom's basin swell, and the border between two atoms of one element moves easily. So a species' gain of Bader electrons overstates what the hole draws from the slab, most of all where its atom is bonded to the surface. A bond here is a distance within about 0.4 Å of the sum of two covalent radii.", "scale": "The calculation gives only differences, so each functional is made to match one measured line of each element, which no shift depends on: O 1s at 539.9 eV in H2O gas (as given by Ozaki et al., 2016); C 1s at 290.84 eV in CH4 gas (as given by Wang and Chong, 2025); Ru 3d5/2 at 280 eV from the Fermi level in ruthenium (as given by the X-Ray Data Booklet).", "known_errors": "Our lab check was on faces of metals, clean and with atoms or small molecules. r²SCAN missed 19 measured shifts of the substrate's own top atoms by 0.07 eV on average, or 20% of their mean size (RPBE by 0.06 eV and PBEsol by 0.06 eV), and by 0.1 at most, and had the right sign in 15 of the 15 of 0.2 eV or more. It missed 34 binding energies by 0.20 eV on average, or 0.05% (RPBE by 0.26 eV and PBEsol by 0.27 eV), and by 0.7 at most. In a change of those from one species or surface to another it missed by 0.29 eV, or 23% of the changes' mean size. That met our own marks. It had no case like this one, with such a species on this sort of substrate, so these values' errors may be larger. On the molecules by which we chose the PAW files, r²SCAN's shifts differed on average from those of all-electron PySCF, whose whole core relaxes, by 0.03 eV for O (2%; 8 molecules; 0.05 eV in the final-state part alone), 0.05 eV for C (1%; 10 molecules; 0.03 eV in the final-state part alone) and 0.34 eV for Ru (5%; 3 molecules; 0.07 eV in the final-state part alone). In tests on Al, Cu or Ru, a line moved by 0.02 eV on average and 0.07 at most with the holes twice as far apart, at the same coverage (6 holes, in PBEsol); by 0.01 eV on average and 0.02 at most with a finer k-mesh (6 holes, in PBEsol); by 0.04 eV on average and 0.14 at most with a cutoff of 600 eV and exact projectors (6 holes, in r²SCAN). At the top of a tall species the holes' distance moved one by 0.11 eV. No thicker slab of a metal was tested. No shift of a surface species from a free molecule was checked against measurements, and such a one also has the error of the face's vacuum level. The lines are for this coverage, and include the field of the species in the other cells. In three PBEsol tests outside metals, a quarter of the coverage moved a line by 0.14 to 0.37 eV, or 14 to 27% of the species' change to the vacuum level. A line also depends on its structure: bonds 0.02 Å shorter moved one molecule's Hf 4f by 0.22 eV.", "substrate": {"about": "Its own lines are of a hole in a supercell of 96 atoms of the bulk crystal, at the slab's calculated lattice. The scales' crystals have lattices of their own, so even a pure metal's line can differ a little from the one that sets its scale.", "binding_energy_eV": {"Ru 3d5/2": {"r²SCAN": 279.99, "RPBE": 280.0, "PBEsol": 279.99}}, "clean_face's_work_function_eV": {"r²SCAN": 5.05, "RPBE": 4.87, "PBEsol": 5.17}, "work_function_with_the_species_in_r²SCAN_eV": 4.16}, "lines": [{"line": "O 1s", "atom": "O1", "which_is": "O in benzaldehyde, bonded to C, and to 2 Ru of the surface", "atoms_like_it_with_itself": 1, "bond_lengths_ang": {"C": [1.36], "surface Ru": [2.19, 2.4]}, "height_over_the_clean_face's_outermost_heavy_atom_ang": 1.9, "binding_energy_eV": {"r²SCAN": 530.5, "RPBE": 530.55, "PBEsol": 530.74}, "shifts": [{"from": "free benzaldehyde's O bonded to C", "eV": {"r²SCAN": -1.85, "RPBE": -1.89, "PBEsol": -1.58}, "initial-state_part_in_r²SCAN_eV": 1.56, "final-state_part_in_r²SCAN_eV": -3.41}], "in_r²SCAN": {"bader_charge_without_and_with_the_hole_e": [-1.07, -0.72], "species'_gain_of_bader_electrons_with_the_hole": 0.74, "correction_for_the_hole's_images_already_included_eV": 0.0}}, {"line": "C 1s", "atom": "C2", "which_is": "C in benzaldehyde, bonded to H, O and C, and to Ru of the surface", "atoms_like_it_with_itself": 1, "bond_lengths_ang": {"H": [1.09], "O": [1.36], "C": [1.45], "surface Ru": [2.15]}, "height_over_the_clean_face's_outermost_heavy_atom_ang": 2.0, "binding_energy_eV": {"r²SCAN": 285.04, "RPBE": 285.05, "PBEsol": 285.15}, "shifts": [{"from": "free benzaldehyde's C bonded to H, O and C", "eV": {"r²SCAN": -2.95, "RPBE": -2.88, "PBEsol": -2.65}, "initial-state_part_in_r²SCAN_eV": 0.44, "final-state_part_in_r²SCAN_eV": -3.39}], "in_r²SCAN": {"bader_charge_without_and_with_the_hole_e": [0.48, -0.58], "species'_gain_of_bader_electrons_with_the_hole": 0.88, "correction_for_the_hole's_images_already_included_eV": 0.0}}, {"line": "C 1s", "atom": "C3", "which_is": "C in benzaldehyde, bonded to 3 C, and to Ru of the surface", "atoms_like_it_with_itself": 1, "bond_lengths_ang": {"C": [1.45, 1.45, 1.46], "surface Ru": [2.51]}, "height_over_the_clean_face's_outermost_heavy_atom_ang": 2.1, "binding_energy_eV": {"r²SCAN": 284.75, "RPBE": 284.73, "PBEsol": 284.87}, "shifts": [{"from": "free benzaldehyde's C bonded to 3 C", "eV": {"r²SCAN": -0.99, "RPBE": -1.07, "PBEsol": -0.85}, "initial-state_part_in_r²SCAN_eV": 1.94, "final-state_part_in_r²SCAN_eV": -2.93}], "in_r²SCAN": {"bader_charge_without_and_with_the_hole_e": [-0.1, -1.18], "species'_gain_of_bader_electrons_with_the_hole": 0.86, "correction_for_the_hole's_images_already_included_eV": 0.0}}, {"line": "C 1s", "atom": "C4", "which_is": "C in benzaldehyde, bonded to H and 2 C, and to Ru of the surface", "atoms_like_it_with_itself": 5, "bond_lengths_ang": {"H": [1.09], "C": [1.42, 1.46], "surface Ru": [2.22]}, "height_over_the_clean_face's_outermost_heavy_atom_ang": 2.2, "binding_energy_eV": {"r²SCAN": 284.32, "RPBE": 284.32, "PBEsol": 284.4}, "shifts": [{"from": "free benzaldehyde's C bonded to H and 2 C (the one at 290.79 eV in r²SCAN, 1.39 and 1.39 Å from its heavy neighbours)", "eV": {"r²SCAN": -1.42, "RPBE": -1.49, "PBEsol": -1.29}, "initial-state_part_in_r²SCAN_eV": 1.26, "final-state_part_in_r²SCAN_eV": -2.68}], "in_r²SCAN": {"bader_charge_without_and_with_the_hole_e": [-0.09, -1.22], "species'_gain_of_bader_electrons_with_the_hole": 0.86, "range_of_the_like_atoms'_initial-state_shifts_from_this_one_eV": [-0.3, 0.43], "correction_for_the_hole's_images_already_included_eV": -0.01}}, {"line": "Ru 3d5/2", "atom": "Ru5", "which_is": "surface Ru bonded to 9 Ru, and to 2 C of the species", "atoms_like_it_with_itself": 3, "bond_lengths_ang": {"Ru": "2.63 to 2.82", "species C": [2.22, 2.32]}, "height_over_the_clean_face's_outermost_heavy_atom_ang": 0.1, "binding_energy_eV": {"r²SCAN": 279.68, "RPBE": 279.71, "PBEsol": 279.72}, "shifts": [{"from": "the substrate's own line", "eV": {"r²SCAN": -0.32, "RPBE": -0.29, "PBEsol": -0.27}, "initial-state_part_in_r²SCAN_eV": -0.33, "final-state_part_in_r²SCAN_eV": 0.01}], "in_r²SCAN": {"bader_charge_without_and_with_the_hole_e": [0.08, -0.21], "range_of_the_like_atoms'_initial-state_shifts_from_this_one_eV": [-0.03, 0.06], "correction_for_the_hole's_images_already_included_eV": 0.0}}, {"line": "Ru 3d5/2", "atom": "Ru6", "which_is": "surface Ru bonded to 9 Ru, and to O of the species", "atoms_like_it_with_itself": 2, "bond_lengths_ang": {"Ru": "2.58 to 2.77", "species O": [2.4]}, "height_over_the_clean_face's_outermost_heavy_atom_ang": 0.0, "binding_energy_eV": {"r²SCAN": 279.68, "RPBE": 279.69, "PBEsol": 279.72}, "shifts": [{"from": "the substrate's own line", "eV": {"r²SCAN": -0.32, "RPBE": -0.31, "PBEsol": -0.28}, "initial-state_part_in_r²SCAN_eV": -0.24, "final-state_part_in_r²SCAN_eV": -0.08}], "in_r²SCAN": {"bader_charge_without_and_with_the_hole_e": [0.1, -0.18], "range_of_the_like_atoms'_initial-state_shifts_from_this_one_eV": [0.0, 0.11], "correction_for_the_hole's_images_already_included_eV": 0.0}}, {"line": "Ru 3d5/2", "atom": "Ru7", "which_is": "surface Ru bonded to 9 Ru, and to C of the species", "atoms_like_it_with_itself": 1, "bond_lengths_ang": {"Ru": "2.61 to 2.74", "species C": [2.19]}, "height_over_the_clean_face's_outermost_heavy_atom_ang": 0.0, "binding_energy_eV": {"r²SCAN": 279.68, "RPBE": 279.71, "PBEsol": 279.73}, "shifts": [{"from": "the substrate's own line", "eV": {"r²SCAN": -0.31, "RPBE": -0.29, "PBEsol": -0.27}, "initial-state_part_in_r²SCAN_eV": -0.27, "final-state_part_in_r²SCAN_eV": -0.04}], "in_r²SCAN": {"bader_charge_without_and_with_the_hole_e": [0.1, -0.21], "correction_for_the_hole's_images_already_included_eV": 0.0}}], "agreement_of_the_functionals": {"shifts_whose_sign_they_agree_on": 7, "shifts_whose_sign_they_disagree_on": 0, "their_mean_span": "0.16 eV, or 14% of the shifts' mean size"}, "clean_face's_top_atoms'_binding_energies_in_r²SCAN_eV": ["Ru bonded to 9 Ru, 0.0 Å deep: 279.65", "Ru bonded to 12 Ru, 2.0 Å deep: 280.16"], "structure": {"about": "In Å, with z along the outward normal. The atoms with lines are numbered, and the rest of the species and the slab's nearest atoms follow.", "cell_ang": [[10.788, 0.0, 0.0], [-5.394, 9.343, 0.0], [0.0, 0.0, 19.0]], "atoms": ["O1 0.00 0.00 0.00", "C2 -0.12 -1.35 0.18", "C3 1.05 -2.21 0.24", "C4 0.88 -3.65 0.36", "Ru5 1.13 -4.25 -1.76", "Ru6 -1.50 0.49 -1.81", "Ru7 3.83 -4.20 -1.81", "C 2.39 -1.67 0.26", "C 3.51 -2.56 0.25", "C 3.37 -3.99 0.32", "C 2.01 -4.51 0.37", "H -1.01 -1.67 0.72", "H 2.53 -0.65 0.60", "H 4.49 -2.14 0.51", "H 4.15 -4.56 0.81", "H 1.87 -5.53 0.72", "H -0.08 -4.02 0.72", "Ru 2.52 -1.80 -1.86", "Ru -0.23 -1.88 -1.90", "Ru 1.09 0.49 -1.83", "Ru 5.23 -1.84 -1.85", "Ru -0.20 1.25 -3.90", "Ru -2.89 1.24 -3.87", "Ru 3.84 -5.76 -3.90", "Ru 2.49 -3.43 -3.93", "Ru 5.19 -3.42 -3.91", "Ru 1.15 -5.77 -3.91", "Ru -1.55 -1.09 -3.92", "Ru -0.20 -3.45 -3.93", "Ru 5.20 -6.50 -1.87", "Ru -0.22 -6.56 -1.86", "Ru 2.48 -6.56 -1.86", "Ru 6.56 -4.20 -1.86", "Ru -1.60 -4.23 -1.87", "Ru -2.92 -1.88 -1.87", "Ru -4.27 0.47 -1.85", "Ru -1.52 -8.83 -1.87"]}, "run_times": ["the ground state of a slab in VASP, in PBEsol and then RPBE and then r²SCAN (78 atoms): 1,399 s on 16 vCPUs (AMD EPYC).", "a core hole of a slab in VASP, in PBEsol and then RPBE and then r²SCAN, 7 runs (78 atoms): 871 to 2,286 s each on 16 vCPUs (AMD EPYC, Intel Xeon)."]}